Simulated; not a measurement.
{"formula": "GeS", "space_group": "Pnma", "property": "refractive index and optical absorption", "method": {"name": "r²SCAN+rVV10 by independent particles, moved to HSE06's gap, without excitons, local fields, phonons or spin–orbit coupling", "program": "dft", "known_error": "In our tests on 54 crystals with direct gaps over 1.2 eV, it missed the refractive index measured below the gap by 3% on average, while Abbe numbers were about a quarter too high, and absorption near the edge was often only half the measured."}, "notes": ["Local fields would lower the index and the absorption most for light polarised perpendicular to its layers. In our tests on four layered semiconductors, that index less the one within the layers was 0.2 to 0.6 too high, so a large birefringence may be half the real one, and a small one many times too small or of the wrong sign.", "The onsets share the error of HSE06's gap. In our tests on 150 semiconductors to which it gave 1 to 4 eV, HSE06 missed the measured gap by 0.3 eV on average, and was up to about 1 eV too narrow in ionic ones.", "The remaining notes are on the crystal's structure and ground state.", "The gap in r²SCAN+rVV10 is typically 20 to 30% too narrow, by our tests."], "caution": "Some of these results are doubtful; see the notes after them.", "structure": {"cell": {"a": 10.574, "b": 3.604, "c": 4.424}, "sites": [["Ge", "4c", 0.1244, 0.25, 0.1302], ["S", "4c", 0.3476, 0.25, 0.9902]], "relaxed_in": "r²SCAN+rVV10", "starting_structure": "a measured one from the Crystallography Open Database"}, "values": {"refractive_index_at_long_wavelengths": 3.21, "electronic_permittivity": 10.3, "refractive_index_at_589_nm": 3.74, "refractive_index_at_589_nm_by_polarisation": {"along a": 3.87, "along b": 3.69, "along c": 3.67}, "birefringence_at_long_wavelengths": 0.064, "birefringence_at_589_nm": 0.202, "abbe_number": null, "onset_of_direct_absorption_at_1_per_μm_eV": 2.37, "onset_above_band_gap_eV": 0.68, "onset_of_direct_absorption_at_10_per_μm_eV": 2.49, "direct_absorption_at_589_nm_per_μm": 0.38, "efficiency_of_an_ideal_solar_cell_0.5_μm_thick_by_direct_absorption_percent": 14.8}, "measured": ["The measured electronic permittivity is 14.8, along c, on a bulk crystal (quoted by Jadczak et al., The Journal of Physical Chemistry Letters, 2023). In this crystal's measurements the axes have been renamed where needed, so that a, b and c should be those of about 10.47, 3.64 and 4.30 Å. The papers and the calculated cell may name them otherwise.", "Measured: electronic permittivity 14.8 (along c).", "Measured: refractive index 3.267 (at 589 nm).", "Measured: refractive index 3.5 (single crystal, 298 K, zero-frequency limit, electronic part only).", "Measured: refractive index 3.48 (at 589 nm)."], "ground_state": {"method": "r²SCAN+rVV10", "program": "dft", "energy_above_hull_meV_per_atom": 20, "magnetic_order": "none"}, "notes_on_the_results": {"notes": ["Every transition is moved up by 0.41 eV, which makes the least direct gap 1.70 eV, as in HSE06. That is also its band gap, to within 0.02 eV.", "The transition across r²SCAN+rVV10's least direct gap, at Γ, is weak: its Kane energy 2|p|²/m is 0.13 eV, as a mean over polarisations (0.00 along a, 0.00 along b and 0.40 along c). The first transition at that point whose mean Kane energy is 1 eV or more lies 0.95 eV higher.", "Direct absorption that is under 1 per μm, but can still matter in a thick piece, begins at the least direct gap of 1.70 eV.", "Some polarisation reaches 1 per μm at 2.00 eV, and at 2.48 eV all of them do, a spread of 0.49 eV. By axis, it is first reached at 2.37 eV along a, 2.48 eV along b and 2.00 eV along c.", "Up to 9 eV, the mean ε₂, smoothed, has a peak of 18 at 5.0 eV.", "Light of 589 nm lies above the direct gap, so the index there is the real part of a complex one, which we haven't tested and which can change fast with the wavelength. The mean index rises by 0.7828 from 656 to 486 nm, for an Abbe number of 3.5, which doesn't count, since the crystal absorbs at or near those wavelengths.", "Sunlight (AM1.5G) offers 22.8 mA/cm² above the band gap of 1.69 eV, of which a film 500 nm thick on a mirror, with no reflection at its front, absorbs 11.7. With only the radiative loss of a perfect absorber with that gap, a film's efficiency would be 14.8%."]}, "run_times": {"this_property": ["HSE06 single point with band energies (8 atoms, 96 k-points, bands at 3 k-points): 66 s on 16 vCPUs (Intel Xeon).", "r²SCAN+rVV10 single point with independent-particle optics, 2 runs (8 atoms, 100 k-points): 10 s (1 k-point for the optics, 12 empty bands) and 1.9 min (33 empty bands) on 4 vCPUs (Intel Xeon).", "Together these used 26 vCPU-minutes."]}}